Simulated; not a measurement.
{"molecule": "Rh(acac)(C4H6)", "what": "The cross section and rate for the ionisation of (acetylacetonato)(butadiene)rhodium by electrons, with its polarisability, in the gas", "formula": "C9H13O2Rh", "ligands": {"acac": "acetylacetonato", "C4H6": "butadiene"}, "about": "Each species is calculated as one molecule in vacuum, in its lowest form found. Molecules are chosen to fill series, and some have never been made.", "series": ["The ions of M(acac)(C4H6), in the gas", "The ions of Rh(C4H6)X, in the gas", "The ions of Rh(acac)L (L neutral), in the gas"], "method": {"structure": "The lowest form found of the neutral, a singlet, from starts that the learned potential OrbMol-v2 proposed. It was relaxed in ωB97X-D3(BJ), in PySCF.", "cross_section": "The binary-encounter-Bethe (BEB) model of Kim and Rudd (Phys. Rev. A 50, 3954), a formula with no fitted constant, on the binding and kinetic energies of Hartree–Fock orbitals from PySCF 2.15.1. Those are in def2-TZVP. The level with the largest share (80%) of the orbital that ωB97X-D3(BJ)'s ion lacks is moved to ωB97M-V's vertical ionisation energy, as is any that lies above that, and the others keep Hartree–Fock's energies, which are often too deep. The rates depend strongly on those levels, so they're rougher than the peak. It's the total over all the ions that a collision gives, but leaves out excitation followed by autoionisation. Orbitals of like energies are listed together. Atoms beyond Ne have that basis uncontracted, and SBKJC core potentials, after Huo and Kim (Chem. Phys. Lett. 319, 576). Ionisation from those cores is left out.", "on_G₀W₀'s_levels": "The same sum, on ωB97X-D3(BJ)'s orbitals in that basis, with their binding energies from PySCF's G₀W₀ (density-fitted, by analytic continuation), and with no level moved. Each estimates a band of the photoelectron spectrum, without spin–orbit coupling, though beyond about 20 eV a real band often breaks up into satellites. Levels that DFT puts deeper than 40 eV only keep DFT's energies, and are marked so. A level's make-up is Löwdin's, in the free atoms' orbitals.", "dipole_and_polarisability": "ωB97M-V without its VV10 term, in PySCF, with all electrons in x2c-TZVPPall and diffuse functions. The polarisability is the electronic part alone, from the dipole in small static fields."}, "checks_against_measurements": ["On 1 measured peak cross section of a transition metal's compound, BEB on Hartree–Fock's levels is off by 0.30 Å² (2.0%), but that is too few to judge. BEB on G₀W₀'s levels is off by 9.7%.", "The rates, and the cross sections away from the peak, aren't checked.", "On 23 measured first photoelectron bands of transition metals' compounds (mostly closed shells), G₀W₀ is off by a mean of 0.25 eV (2.6%) and at most 0.7 eV, which passes the limit of 5% that was set beforehand. Their deeper levels aren't checked.", "On 16 measured polarisabilities (of hydrides, halides, three metallocenes and OsO4), ωB97M-V is off by a mean of 0.31 Å³ (3.6%), which passes the limit of 6% that was set beforehand, as do its trends. It had no case like this one, so this counts as unchecked."], "vertical_ionisation_energy_eV": {"ωB97M-V": 7.45, "PBE0-D3(BJ)": 7.32, "r²SCAN-D4": 7.26, "B2GP-PLYP-D3(BJ)": 7.65}, "Hartree–Fock_orbitals_[binding_eV,kinetic_eV,electrons]": [[8.7, 41.9, 2], [9.7, 65.5, 2, "moved to the ionisation energy"], [9.9, 47.3, 2], [9.9, 56.6, 2], [10.3, 66.3, 2], [10.9, 77.3, 2], [11.9, 53.4, 2], [12.2, 38.3, 2], [13.2, 49.6, 2], [13.7, 48.1, 2], [14.0, 38.7, 2], [14.5, 31.6, 2], [14.5, 34.5, 4], [15.2, 34.9, 6], [15.9, 30.5, 2], [16.1, 46.6, 2], [16.5, 31.3, 2], [16.8, 31.8, 2], [17.8, 36.4, 2], [18.4, 49.2, 2], [18.9, 29.0, 2], [19.7, 52.5, 2], [19.9, 34.5, 2], [21.7, 47.0, 2], [23.6, 36.1, 2], [25.8, 37.6, 2], [27.1, 40.3, 4], [28.6, 44.6, 2], [30.3, 40.0, 2], [37.1, 70.2, 4], [63.8, 64.9, 6], [101.3, 43.2, 2], [306.2, 435.9, 18], [558.8, 794.4, 4]], "BEB_cross_section_Å²": {"8 eV": 0.0844, "10 eV": 0.632, "12 eV": 1.84, "15 eV": 4.26, "20 eV": 9.93, "30 eV": 18.9, "50 eV": 26.9, "70 eV": 28.9, "100 eV": 28.7, "200 eV": 23.4, "500 eV": 14.1, "1000 eV": 8.6}, "its_peak": {"eV": 80, "Å²": 29.1}, "BEB_rate_coefficient_for_Maxwellian_electrons_m³_per_s": {"kT = 2 eV": {"value": 1e-15, "with_the_methods'_highest_and_lowest_ionisation_energies": [9.7e-16, 1.1e-15]}, "kT = 3 eV": {"value": 6.7e-15, "with_the_methods'_highest_and_lowest_ionisation_energies": [6.5e-15, 6.9e-15]}, "kT = 5 eV": {"value": 3.9e-14, "with_the_methods'_highest_and_lowest_ionisation_energies": [3.8e-14, 3.9e-14]}, "kT = 10 eV": {"value": 1.9e-13, "with_the_methods'_highest_and_lowest_ionisation_energies": [1.9e-13, 2e-13]}}, "on_G₀W₀'s_levels": {"G₀W₀_levels_[binding_eV,kinetic_eV,electrons,make-up]": [[7.6, 63.3, 2, "63% Rh 4d"], [8.1, 55.5, 2, "36% C 2p, 32% Rh 4d"], [8.2, 69.8, 4, "72% Rh 4d"], [9.1, 54.0, 2, "52% Rh 4d, 41% C 2p"], [9.2, 54.1, 2, "47% C 2p, 37% O 2p"], [10.8, 48.8, 2, "55% C 2p"], [10.8, 54.5, 2, "49% O 2p, 29% C 2p"], [11.9, 36.4, 2, "68% C 2p"], [12.2, 48.8, 2, "53% O 2p, 27% C 2p"], [12.8, 38.7, 2, "48% C 2p, 28% O 2p"], [13.2, 38.7, 2, "57% C 2p, 21% H 1s"], [13.5, 33.4, 4, "57% C 2p, 34% H 1s"], [13.9, 38.1, 4, "58% C 2p, 24% H 1s"], [14.1, 33.5, 2, "55% C 2p, 29% H 1s"], [14.4, 42.8, 2, "55% C 2p, 28% O 2p"], [14.9, 31.2, 4, "59% C 2p"], [15.2, 32.0, 2, "69% C 2p, 21% H 1s"], [15.9, 35.6, 2, "57% C 2p"], [16.2, 49.6, 2, "40% O 2p, 38% C 2p"], [17.0, 28.6, 2, "60% C 2p, 24% H 1s"], [17.3, 52.5, 2, "41% O 2p, 20% C 2p"], [17.9, 35.4, 2, "35% C 2p, 33% H 1s"], [19.0, 47.3, 2, "39% C 2p, 27% C 2s"], [20.7, 37.0, 2, "38% C 2s, 32% C 2p"], [22.4, 38.6, 2, "44% C 2s, 30% C 2p"], [23.1, 41.7, 2, "56% C 2s, 21% C 2p"], [23.7, 41.0, 2, "48% C 2s, 22% C 2p"], [24.4, 45.5, 2, "54% C 2s, 22% C 2p"], [25.8, 40.7, 2, "65% C 2s"], [31.1, 70.8, 4, "57% O 2s"], [55.8, 65.3, 4, "99% Rh 4p", "DFT's"], [56.7, 64.9, 2, "98% Rh 4p", "DFT's"], [89.4, 43.9, 2, "97% Rh 4s", "DFT's"], [280.2, 435.5, 18, "99% C 1s", "DFT's"], [522.7, 793.8, 4, "100% O 1s", "DFT's"]], "BEB_cross_section_Å²": {"8 eV": 0.0547, "10 eV": 1.29, "12 eV": 3.04, "15 eV": 6.57, "20 eV": 13.7, "30 eV": 24.0, "50 eV": 32.5, "70 eV": 34.4, "100 eV": 33.7, "200 eV": 27.1, "500 eV": 16.1, "1000 eV": 9.81}, "its_peak": {"eV": 76, "Å²": 34.5}, "BEB_rate_coefficient_for_Maxwellian_electrons_m³_per_s": {"kT = 2 eV": 1.6e-15, "kT = 3 eV": 1e-14, "kT = 5 eV": 5.4e-14, "kT = 10 eV": 2.5e-13}, "agreement": "Its first level, at 7.63 eV, is 2% above ωB97M-V's vertical ionisation energy without its spin–orbit shift. Its peak is 18% above that on Hartree–Fock's levels, and its rate at kT = 3 eV is 51% above theirs."}, "in_ωB97M-V": {"dipole_moment_D": 0.91, "mean_polarisability_Å³": 22.7}, "atoms_in_ωB97X-D3(BJ)_Å": "Rh 0.000 0.000 0.000; C -1.271 -3.544 2.152; C -0.684 -2.703 1.041; O -0.670 -1.452 1.273; C -0.204 -3.337 -0.119; C 0.411 -2.690 -1.206; C 0.930 -3.518 -2.359; O 0.596 -1.437 -1.326; H -1.282 -4.615 1.911; H -2.297 -3.203 2.356; H -0.685 -3.382 3.070; H -0.286 -4.423 -0.165; H 0.463 -3.167 -3.292; H 0.735 -4.591 -2.232; H 2.015 -3.354 -2.456; C -0.152 1.498 1.477; C -0.950 1.802 0.352; C -0.317 1.810 -0.948; C 1.062 1.513 -1.017; H -0.666 1.234 2.406; H 0.851 1.918 1.605; H -2.042 1.813 0.407; H -0.948 1.826 -1.841; H 1.477 1.260 -1.997; H 1.779 1.930 -0.303", "run_times": ["ωB97X-D3(BJ) relaxations of a neutral species, with its vibrations, and its single points in four functionals and with spin–orbit coupling, and its ions at that structure, its Hartree–Fock orbitals and its dipole in small fields, in PySCF (25 atoms): 1,672 s on 16 vCPUs (Intel Xeon).", "ωB97X-D3(BJ) single points of a neutral and its cation, with the neutral's Hartree–Fock orbitals and G0W0 levels, in PySCF (25 atoms): 280 s on 16 vCPUs (Intel Xeon)."]}